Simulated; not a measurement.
{"formula": "Cs2TeBr6", "space_group": "Fm-3m", "property": "an insulator's gap by self-consistent GW, the same whatever the starting functional", "method": {"name": "QSGW, starting from the crystal as relaxed in r²SCAN+rVV10", "program": "VASP 6.6.1; our DFT code", "as_run": ["QSGW, by VASP on top of our DFT code's G₀W₀, on the structure that r²SCAN+rVV10 relaxed in our DFT code, without spin–orbit coupling or phonons. Starting from HSE06, the levels and orbitals are iterated in both G and the screening."], "by_quantity": ["band gap, least direct gap: QSGW"], "in_general": "Quasiparticle self-consistent GW iterates the levels and orbitals until they reproduce themselves, so it doesn't depend on the starting functional. Its screening lacks the attraction between electrons and holes and is too weak, so its gaps were 0.55 eV wider than measured ones on average over 154 crystals (Großmann and colleagues, 2025). Spin–orbit coupling and phonons, which both narrow gaps, are left out. Our DFT code calculates the first step and VASP the further cycles. Our own scripts extrapolate the first step in plane waves and k-points, add the cycles' change, corrected for their coarse mesh, and interpolate onto denser bands."}, "notes": ["QSGW, by VASP on top of our DFT code's G₀W₀, on the structure that r²SCAN+rVV10 relaxed in our DFT code, without spin–orbit coupling or phonons. Starting from HSE06, the levels and orbitals are iterated in both G and the screening.", "Spin–orbit coupling on Te can narrow the gap by tenths of an eV or more where its p or d states form a band edge, above all a degenerate one."], "structure": {"cell": {"a": 10.866}, "sites": [["Cs", "8c", 0.25, 0.25, 0.25], ["Te", "4a", 0, 0, 0], ["Br", "24e", 0.2499, 0, 0]], "relaxed_in": "r²SCAN+rVV10", "starting_structure": "a measured one from the Crystallography Open Database"}, "values": {"band_gap_by_QSGW_in_eV": 3.92, "least_direct_gap_by_QSGW_in_eV": 4.26}, "notes_on_the_results": {"notes": ["Band gap by QSGW: 3.92 eV, indirect, from W to L. The least direct gap is 4.26 eV, at L.", "Between the two edge states HSE06 gives a gap of 2.51 eV, one step of GW from it gives 3.51 and QSGW gives 3.92."], "on_the_method": {"caveats": ["The numerical error is about ±0.18 eV, its largest part from interpolating between the mesh's k-points."], "uncertainty_of_the_calculation": {"band gap": "0.18 eV"}}}, "run_times": {"this_calculation": ["Our DFT code, G₀W₀@HSE06 quasiparticle energies with their ground state, 2 runs (9 atoms, 766 bands, 100 eV screening cutoff): 19 min (2×2×2 k-mesh) and 26 min (16 k-points) on 4 vCPUs (Intel Xeon).", "Our DFT code, G₀W₀@r²SCAN quasiparticle energies with their ground state, 3 runs (9 atoms, 1 k-point): from 38 s (766 bands, 100 eV screening cutoff) to 3.0 min (1,612 bands, 165 eV screening cutoff) on 4 vCPUs (Intel Xeon), summing to 4.9 min.", "Our DFT code, G₀W₀@r²SCAN quasiparticle energies with their ground state (9 atoms, 1 k-point, 3,122 bands, 260 eV screening cutoff): 2.4 min on 16 vCPUs (AMD EPYC).", "Our DFT code, r²SCAN+rVV10 single point with band energies (9 atoms, 3×3×3 k-mesh, bands at 1 k-point): 8 s on 4 vCPUs (Intel Xeon)."]}}